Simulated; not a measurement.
{"formula": "KFeF4", "space_group": "Pnma", "property": "refractive index and optical absorption", "method": {"name": "r²SCAN+U by independent particles, moved to HSE06's gap, without excitons, local fields, phonons or spin–orbit coupling", "program": "dft", "known_error": "We have no test on magnets, and in our tests on 54 other crystals with direct gaps over 1.2 eV, it missed the refractive index measured below the gap by 3% on average."}, "notes": ["In a magnet one shift for all transitions is crude, and those within an ion's own shell, which colour many such crystals, are missing.", "The onsets share the error of HSE06's gap. In our tests on 44 magnetic insulators of 3d metals, HSE06 missed the measured gap, mostly an edge of absorption, by 0.7 eV on average, and was usually too wide.", "Coordinates of k are in the reciprocal axes of the conventional cell.", "The remaining notes are on the crystal's structure and ground state.", "A measured crystal that otherwise matches it is reported with a distortion to a lower symmetry, which the calculated one lacks.", "In our tests on five chlorides and bromides, the gap in r²SCAN with a U was up to 1.5 eV too narrow. We have tested no fluoride, whose gap may be several eV too narrow.", "r²SCAN+U can choose the wrong magnetic order, or give one to a crystal that really has none."], "values": {"refractive_index_at_long_wavelengths": 1.49, "electronic_permittivity": 2.21, "refractive_index_at_589_nm": 1.5, "refractive_index_at_589_nm_by_polarisation": {"along a": 1.52, "along b": 1.49, "along c": 1.5}, "birefringence_at_long_wavelengths": 0.029, "birefringence_at_589_nm": 0.031, "abbe_number": 41, "onset_of_direct_absorption_at_1_per_μm_eV": 4.97, "onset_above_band_gap_eV": 0.03, "onset_of_direct_absorption_at_10_per_μm_eV": 5.81, "direct_absorption_at_589_nm_per_μm": 0, "efficiency_of_an_ideal_solar_cell_0.5_μm_thick_by_direct_absorption_percent": 0.0}, "structure": {"cell": {"a": 12.21, "b": 7.607, "c": 7.793}, "sites": [["K", "4c", 0.0138, 0.25, 0.1241], ["K", "4c", 0.0276, 0.25, 0.6253], ["Fe", "8d", 0.248, 0.5008, 0.3745], ["F", "4c", 0.2829, 0.25, 0.3379], ["F", "4c", 0.2887, 0.25, 0.9112], ["F", "8d", 0.0966, 0.0468, 0.3657], ["F", "8d", 0.101, 0.0496, 0.884], ["F", "8d", 0.2463, 0.0408, 0.6244]], "relaxed_in": "r²SCAN+U (U = 2.5 eV on Fe)", "starting_structure": "a calculated one from the Materials Project"}, "ground_state": {"method": "r²SCAN+U", "program": "dft", "energy_above_hull_meV_per_atom": 0, "magnetic_order": "antiferromagnetic"}, "notes_on_the_results": {"notes": ["Every transition is moved up by 1.31 eV, which makes the least direct gap 4.93 eV, as in HSE06. That is also its band gap.", "The transition across r²SCAN+U's least direct gap, at the zone-boundary point k = (0, 0.5, 0.5), is weak: its Kane energy 2|p|²/m is 0.03 eV, as a mean over polarisations (0.00 along a, 0.04 along b and 0.05 along c). Several states lie at each end, and the Kane energy is summed over those at one end. The first transition at that point whose mean Kane energy is 1 eV or more lies 0.98 eV higher.", "Some polarisation reaches 1 per μm at 4.95 eV, and at 5.12 eV all of them do, a spread of 0.18 eV. By axis, it is first reached at 5.12 eV along a, 4.96 eV along b and 4.95 eV along c.", "Up to 12 eV, the mean ε₂, smoothed by 0.1 eV, has 5 peaks, of which the lowest in energy and the most prominent are 2.3 at 6.5 eV, 1.5 at 8.0 eV, 0.77 at 9.0 eV and 0.85 at 10.3 eV."]}, "run_times": {"this_property": ["HSE06 single point with band energies (48 atoms, 8 k-points, bands at 4 k-points, spin-polarised): 2.5 min on 32 vCPUs (Intel Xeon).", "r²SCAN+U single point with independent-particle optics (48 atoms, 75 k-points, 403 bands, k·p interpolation between the k-points, spin-polarised): 8.6 min on 16 vCPUs (Intel Xeon).", "r²SCAN+U single point with independent-particle optics (48 atoms, 75 k-points, 1 k-point for the optics, 125 empty bands, spin-polarised): 5.8 min on 16 vCPUs (Intel Xeon).", "Together these used 5.2 vCPU-hours."]}}